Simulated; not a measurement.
{"formula": "TaMn4Ir", "space_group": "F-43m", "property": "magnetic ordering temperature, exchange couplings and magnons", "method": {"name": "r²SCAN linear response, with a classical Monte Carlo", "program": "The DFT code and UppASD 6.0.2"}, "notes": ["The spins are turned slightly, with all the electrons free to relax, and the energy is mapped on E = −Σ J e·e over pairs of unit vectors, so a positive J favours parallel spins.", "The model leaves out anisotropy, which can hold a collinear order against a small gain.", "The Curie–Weiss temperature is much rougher than an ordering temperature, and can have the wrong sign where couplings compete.", "A coupling's neighbours are the number of such pairs that an atom of its first site has, on average.", "The values leave out spin–orbit coupling.", "The remaining notes are on the crystal's structure and ground state.", "r²SCAN can give a metal moments that are too large, or that the real one lacks, and can choose the wrong order."], "caution": "Some of these results are doubtful; see the notes after them.", "values": {"neel_temperature_K": null, "mean_field_temperature_K": null, "curie_weiss_temperature_K": -2270, "model_keeps_the_order": false, "magnon_bandwidth_meV": null, "mean_spins_with_what_they_induce_μB": {"Mn": 2.87}, "chief_couplings": [{"pair": "Mn–Mn", "distance_Å": 2.4, "neighbours": 1, "spins": "parallel", "J_meV": -278.3}, {"pair": "Mn–Mn", "distance_Å": 2.4, "neighbours": 2, "spins": "opposed", "J_meV": -143.4}, {"pair": "Mn–Mn", "distance_Å": 2.46, "neighbours": 1, "spins": "parallel", "J_meV": -263.7}, {"pair": "Mn–Mn", "distance_Å": 2.46, "neighbours": 2, "spins": "parallel", "J_meV": 32.5}, {"pair": "Mn–Mn", "distance_Å": 4.21, "neighbours": 4, "spins": "opposed", "J_meV": 6.3}, {"pair": "Mn–Mn", "distance_Å": 4.21, "neighbours": 4, "spins": "parallel", "J_meV": 3.3}, {"pair": "Mn–Mn", "distance_Å": 4.21, "neighbours": 4, "spins": "opposed", "J_meV": -1.8}, {"pair": "Mn–Mn", "distance_Å": 4.86, "neighbours": 2, "spins": "parallel", "J_meV": 135.3}, {"pair": "Mn–Mn", "distance_Å": 4.86, "neighbours": 10, "spins": "80% opposed", "J_meV": 0.2}, {"pair": "Mn–Mn", "distance_Å": 5.45, "neighbours": 4, "spins": "half opposed", "J_meV": -9.7}, {"pair": "Mn–Mn", "distance_Å": 5.45, "neighbours": 2, "spins": "opposed", "J_meV": 5.0}, {"pair": "Mn–Mn", "distance_Å": 7.26, "neighbours": 1, "spins": "parallel", "J_meV": -44.8}, {"pair": "Mn–Mn", "distance_Å": 7.26, "neighbours": 2, "spins": "parallel", "J_meV": -6.1}, {"pair": "Mn–Mn", "distance_Å": 7.33, "neighbours": 1, "spins": "parallel", "J_meV": -70.6}, {"pair": "Mn–Mn", "distance_Å": 7.33, "neighbours": 2, "spins": "opposed", "J_meV": -4.2}]}, "structure": {"cell": {"a": 6.879}, "sites": [["Ta", "4a", 0, 0, 0], ["Mn", "16e", 0.6234, 0.6234, 0.6234], ["Ir", "4c", 0.25, 0.25, 0.25]], "relaxed_in": "r²SCAN", "starting_structure": "a calculated one from the Alexandria database"}, "ground_state": {"method": "r²SCAN", "program": "dft", "energy_above_hull_meV_per_atom": 174, "magnetic_order": "antiferromagnetic"}, "notes_on_the_results": {"notes": ["In this calculation it is a metal. The moment on Ir (0.22 μB) counts as induced, and not as a spin. Induced moments are by Hirshfeld's partitioning.", "All of one atom's couplings add up to: Mn −45.7 meV. In such a sum each counts as positive where it favours this order. The model fades them out between 12 and 24 Å, and each sum is of the faded ones, though the chief couplings are given whole. Couplings that aren't listed change these sums markedly. Pairs that the crystal's symmetry relates have different couplings in this order, which no Heisenberg model on a rigid lattice would give. One cause may be that the order strains the cell, so that the pairs' lengths differ from those listed by up to 0.07 Å. The couplings are therefore averaged, and then add up to: Mn −146 meV. In the model, parallel spins lie 221 meV per spin above this order, with the structure held.", "Cooled in UppASD, the model ends in another collinear order, 360 meV per spin below this order. In that state the Mn–Mn pairs at 2.46 Å that are parallel in this order have a mean cosine of −0.33, and the Mn–Mn pairs at 4.86 Å that are opposed in this order have a mean cosine of 0.00. That is for the averaged couplings. With those that were calculated, a small turn lowers this order's energy markedly, so a canted state or another order may lie lower.", "In a classical Monte Carlo (UppASD) the cooled state orders at 1140 K, against 2210 K in mean field. Since that state isn't the collinear order that was calculated, neither of its temperatures is given as a value. Couplings from small turns may not hold so far from the calculated order, so they suggest only that turning some spins would lower it.", "The response is on a k-mesh of 500 points, with a smearing of 0.1 eV.", "A metal's distant couplings converge slowly. In our test on 142 metals of up to 16 atoms, by the force theorem, a k-mesh 1.5 times as fine, with the couplings faded out by 36 Å, changed the mean-field temperature by a median 1%. It changed those stiffnesses and magnon speeds that we would give as values by a median 3%, and one in ten by over 14%, and it reversed the order's stability against small turns in 9 of the metals.", "The remaining notes are on the crystal's structure and ground state.", "In its magnetic order, a distortion strains the crystal by up to 1.1% and shifts atoms by up to 0.05 Å, which is averaged out in the structure that is given."]}, "run_times": {"this_property": ["r²SCAN single point (12 atoms, 96 k-points, spin-polarised, light settings): 14 s on 4 vCPUs (AMD EPYC).", "r²SCAN single point with exchange couplings (12 atoms, 500 k-points, spin-polarised): 53 min on 16 vCPUs (Intel Xeon).", "UppASD, classical Heisenberg Monte Carlo temperature scan with the model's ground state (8 spins and 11,248 couplings per cell, supercells of some thousands of spins): 16 min on 4 vCPUs (AMD EPYC).", "Together these used 15 vCPU-hours."]}}